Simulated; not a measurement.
{"material": "amorphous SiO₂/largely crystalline HfO₂ with an oxide layer of 75% Pr and 25% Sr", "family": "dipole layers between amorphous silica and largely crystalline hafnia", "design": {"dopant": "Sr", "codopant": "Pr", "share": 75}, "added_cations_1e14_per_cm2": {"Pr": 5.44, "Sr": 1.81}, "method": "Learned potentials made this structure. NEP89 quenched the two films, and PET-MAD relaxed them, and then, with every mass set to 25 u, melted the middle of the stack at 5000 K, held it at 3200 K for 4.5 ps, cooled it to 1400 K in 9 ps and then to 100 K, and relaxed it. r²SCAN in our DFT code at 500 eV (PAW, Γ point, dipole correction) then relaxed it for up to 12 steps, towards 0.12 eV/Å. Atoms tagged 0 stayed where the potentials put them, and those tagged 2 moved as one body. The undoped stacks' and crystalline oxides' values were calculated beforehand in our DFT code, with the same PAW files. A threshold shift is the vacuum step of a blank, which is the same stack with a layer of HfO₂, less this stack's. The learned potential is poor for open 4f shells, so it melted La in place of Pr, and only the DFT relaxation tells the two apart. There Pr is trivalent, with its 4f electrons held in the core, so their levels are left out of the gap.", "check_against_measurements": "This method missed its check: for six elements, differences between mean shifts were 0.32 V off, where 0.25 was allowed and predicting no change gives 0.44. That supports a large change's direction, and not its size. The other quantities are unchecked. No measured shift was compared for Pr. Measured with Sr alone, in other stacks: the most negative of five caps of unknown dose (Kirsch et al., Applied Physics Letters, 2008), whose shifts were 0.25 to 0.6 V in size (Sivasubramani et al., VLSI Symposium 2007).", "limits": "There is no silicon channel, gate metal or fixed charge, and the layer was put at the interface by hand. The potentials have no explicit long-range electrostatics. PET-MAD's energies favour large dipoles more than r²SCAN's do, so it probably exaggerates differences between layers. The slab's free faces can set its gap. The melt's height is fixed by an assumed volume for each oxide, which the added thickness mostly repeats.", "note": "This is one small glass. Its step scatters from glass to glass by 0.6 to 1.2 V, depending on the layer, so only the mean of many is a prediction. A state's shares are as our DFT code divides it among the atoms, and another division would give other shares.", "caution": "Some of these results are doubtful; see the notes after them.", "zero_of_the_shifts": "The blank only adds HfO₂ to HfO₂, which should shift nothing, yet its vacuum step lies 0.26 ± 0.05 V from that of the stack with no layer, for an unknown cause. So the zero of these shifts is unsure by about that much, and those from the blank were mostly more negative than the measured ones.", "threshold_shift_of_all_cells_V": {"mean": -0.801, "standard_error": 0.067, "cells": 128, "mean_from_the_stack_with_no_layer": -0.536}, "r2SCAN": {"vacuum_step_hafnia_less_silica_eV": -0.14, "slab_gap_eV": 3.472, "highest_filled_state_shares": {"O": 0.95, "Si": 0.01, "Hf": 0.03, "Pr": 0.01, "Sr": 0.0}, "lowest_empty_state_shares": {"O": 0.47, "Si": 0.03, "Hf": 0.05, "Pr": 0.41, "Sr": 0.03}, "threshold_shift_V": -1.031, "largest_force_left_eV_per_angstrom": 0.087, "dopants": {"Pr": {"effective_coordination_number": 5.13, "oxygen_bond_angstrom": 2.4, "share_of_its_oxygens_on_Si": 0.48, "share_of_its_oxygens_on_Hf": 0.74}, "Sr": {"effective_coordination_number": 4.84, "oxygen_bond_angstrom": 2.6, "share_of_its_oxygens_on_Si": 0.75, "share_of_its_oxygens_on_Hf": 0.42}}, "Si_O_Si_bridges": 40, "oxygens_on_one_Si": 17, "O_O_bonds": 0}, "structure_from_the_learned_potentials": {"cell_angstrom": [10.5, 10.5, 29.0], "elements": "O O O O O Si Si O O O O O O O Si O O Si O O O Si Si Si Si O O Si O O O Si O Si O O O O O O O Si O O O Si O Si O O Si Si O O Si O Si O O Si Si O O O Si O Si O O Si O Si Hf Hf Hf Hf Hf O O O O Hf O O Hf O Hf Hf Hf O O O O Hf O Hf O O O O O O O O O O O O O O O Hf Hf O Hf O Hf O O O Hf O Hf O O O O Hf O Hf O Hf Hf Hf O O O O O O O O O Hf O O O Pr O Pr Pr Sr O Pr O O Pr O O O O Pr Sr", "tags": "1110111100111110000111101000101100000110110110000100000100101100011000012121212121222121221112221112222122112112122122121111221111112122122122111111111111111111111", "positions_angstrom": [[3.744, 3.143, 20.32], [2.365, 10.196, 10.306], [2.222, 4.743, 9.854], [6.349, 4.383, 5.577], [7.145, 8.843, 9.242], [2.424, 3.006, 19.034], [1.234, 2.226, 13.172], [4.9, 2.451, 12.842], [3.03, 7.819, 5.929], [0.044, 4.913, 8.307], [10.378, 0.3, 9.77], [1.836, 6.656, 13.156], [7.76, 9.366, 11.634], [7.208, 4.561, 11.348], [6.259, 9.318, 12.344], [4.617, 9.996, 6.097], [5.6, 1.878, 5.583], [1.66, 4.864, 8.364], [2.139, 3.711, 7.331], [2.539, 7.657, 10.382], [8.297, 6.879, 11.122], [4.0, 2.027, 14.169], [2.464, 8.852, 9.28], [7.954, 4.515, 5.841], [8.05, 5.682, 12.23], [3.749, 8.804, 8.278], [10.024, 2.492, 7.263], [2.183, 3.877, 5.71], [6.852, 3.102, 9.188], [4.959, 3.397, 7.656], [0.978, 1.756, 11.612], [7.706, 3.261, 10.518], [3.728, 3.622, 5.28], [8.817, 10.15, 5.977], [9.662, 0.844, 5.245], [1.021, 2.878, 5.115], [1.15, 9.013, 8.276], [3.651, 3.374, 14.985], [6.27, 6.48, 9.034], [2.187, 6.271, 7.768], [0.054, 1.932, 14.213], [5.56, 1.688, 11.595], [5.723, 0.973, 8.056], [9.626, 8.391, 9.756], [5.309, 8.012, 12.084], [6.803, 7.678, 8.128], [1.872, 5.429, 5.302], [10.202, 9.527, 8.76], [5.679, 7.827, 6.959], [5.38, 0.09, 11.819], [5.149, 3.364, 6.029], [10.038, 2.383, 5.635], [9.385, 9.998, 7.478], [8.171, 4.303, 7.456], [5.798, 0.552, 6.474], [4.771, 2.155, 10.226], [9.48, 3.697, 8.205], [8.848, 3.365, 5.095], [7.186, 1.999, 11.459], [4.233, 8.568, 6.764], [8.15, 8.326, 10.423], [9.192, 3.355, 9.818], [7.244, 10.468, 6.094], [8.555, 5.945, 5.324], [9.135, 7.288, 6.044], [4.839, 1.116, 15.168], [5.5, 2.381, 8.779], [8.223, 7.359, 7.403], [0.26, 7.228, 6.222], [1.817, 6.752, 6.257], [8.934, 8.699, 5.242], [0.94, 0.263, 11.001], [1.024, 1.422, 23.469], [4.658, 5.015, 19.553], [3.619, 3.172, 22.384], [7.692, 0.128, 18.597], [8.867, 6.672, 22.361], [1.241, 7.166, 19.655], [2.502, 4.921, 22.088], [4.402, 5.772, 13.832], [7.747, 4.923, 22.076], [6.003, 8.143, 19.952], [4.989, 3.176, 23.857], [7.432, 10.166, 23.894], [6.284, 1.42, 23.48], [6.352, 10.272, 20.13], [3.62, 6.674, 22.381], [7.9, 4.528, 19.216], [8.865, 10.172, 22.36], [2.176, 3.17, 23.905], [6.401, 7.51, 16.043], [1.227, 3.024, 20.285], [0.999, 9.894, 19.516], [6.284, 4.922, 23.477], [10.234, 3.172, 23.836], [1.028, 4.919, 23.471], [7.718, 10.065, 16.594], [3.649, 2.122, 18.248], [9.096, 10.234, 20.21], [5.029, 1.428, 21.899], [5.029, 8.422, 21.897], [7.433, 6.672, 23.892], [2.174, 6.672, 23.898], [8.944, 3.188, 20.275], [7.748, 8.421, 22.073], [10.276, 1.425, 21.879], [4.803, 8.604, 18.536], [7.845, 3.902, 17.309], [10.277, 8.426, 21.881], [1.176, 2.276, 18.078], [3.631, 10.311, 20.234], [6.285, 8.419, 23.476], [2.627, 5.015, 14.288], [7.432, 3.173, 23.894], [1.028, 8.423, 23.468], [9.209, 6.507, 20.261], [3.617, 10.175, 22.38], [4.988, 10.175, 23.852], [3.914, 6.892, 20.233], [2.173, 10.172, 23.901], [5.65, 7.237, 14.209], [1.405, 5.321, 15.78], [4.948, 1.376, 19.749], [1.654, 3.815, 12.975], [10.235, 6.673, 23.835], [4.988, 6.674, 23.857], [6.154, 3.405, 19.458], [9.973, 8.337, 19.647], [6.486, 6.127, 19.653], [2.759, 8.645, 19.312], [9.572, 8.324, 15.121], [0.634, 5.169, 19.924], [8.865, 3.173, 22.361], [0.07, 1.319, 19.698], [2.501, 1.424, 22.086], [10.276, 4.92, 21.883], [2.558, 8.807, 17.358], [2.503, 8.426, 22.088], [5.027, 4.927, 21.898], [9.237, 1.396, 18.182], [10.232, 10.178, 23.834], [7.748, 1.421, 22.082], [3.909, 8.414, 14.635], [8.219, 8.209, 16.583], [9.958, 7.896, 17.681], [7.2, 6.232, 13.445], [7.752, 8.517, 18.75], [2.843, 8.728, 12.619], [0.643, 9.746, 12.229], [0.723, 5.709, 11.39], [1.09, 7.561, 16.107], [9.148, 10.252, 13.782], [2.423, 4.677, 18.891], [5.56, 3.152, 16.825], [10.006, 4.812, 18.395], [4.789, 5.0, 17.639], [10.088, 3.25, 16.712], [2.61, 1.354, 13.599], [9.465, 5.052, 12.587], [6.596, 9.274, 13.906], [5.981, 1.044, 17.986], [4.822, 9.629, 16.427], [4.634, 5.946, 10.448]]}, "structure_after_r2SCAN": {"cell_angstrom": [10.5, 10.5, 29.0], "elements": "O O O O O Si Si O O O O O O O Si O O Si O O O Si Si Si Si O O Si O O O Si O Si O O O O O O O Si O O O Si O Si O O Si Si O O Si O Si O O Si Si O O O Si O Si O O Si O Si Hf Hf Hf Hf Hf O O O O Hf O O Hf O Hf Hf Hf O O O O Hf O Hf O O O O O O O O O O O O O O O Hf Hf O Hf O Hf O O O Hf O Hf O O O O Hf O Hf O Hf Hf Hf O O O O O O O O O Hf O O O Pr O Pr Pr Sr O Pr O O Pr O O O O Pr Sr", "tags": "1110111100111110000111101000101100000110110110000100000100101100011000012121212121222121221112221112222122112112122122121111221111112122122122111111111111111111111", "positions_angstrom": [[4.014, 3.546, 19.952], [2.416, 10.257, 10.234], [2.19, 4.775, 9.864], [6.349, 4.383, 5.577], [7.145, 8.884, 9.191], [2.697, 3.405, 18.684], [1.315, 2.425, 13.02], [4.927, 2.737, 12.714], [3.03, 7.819, 5.929], [0.044, 4.913, 8.307], [10.405, 0.318, 9.746], [1.778, 6.878, 13.092], [7.775, 9.547, 11.54], [7.181, 4.632, 11.191], [6.28, 9.491, 12.246], [4.617, 9.996, 6.097], [5.6, 1.878, 5.583], [1.66, 4.864, 8.364], [2.139, 3.711, 7.331], [2.504, 7.695, 10.359], [8.216, 7.0, 11.152], [4.075, 2.296, 14.063], [2.466, 8.886, 9.259], [7.954, 4.515, 5.841], [8.024, 5.705, 12.144], [3.749, 8.804, 8.278], [10.024, 2.492, 7.263], [2.183, 3.877, 5.71], [6.948, 2.988, 9.122], [4.959, 3.397, 7.656], [1.086, 1.89, 11.479], [7.739, 3.288, 10.47], [3.728, 3.622, 5.28], [8.817, 10.15, 5.977], [9.662, 0.844, 5.245], [1.021, 2.878, 5.115], [1.15, 9.013, 8.276], [3.759, 3.663, 14.853], [6.263, 6.506, 9.054], [2.187, 6.271, 7.768], [0.118, 2.19, 14.058], [5.579, 1.843, 11.565], [5.723, 0.973, 8.056], [9.62, 8.403, 9.761], [5.38, 8.171, 11.946], [6.803, 7.678, 8.128], [1.872, 5.429, 5.302], [10.202, 9.527, 8.76], [5.679, 7.827, 6.959], [5.349, 0.26, 11.821], [5.149, 3.364, 6.029], [10.038, 2.383, 5.635], [9.385, 9.998, 7.478], [8.171, 4.303, 7.456], [5.798, 0.552, 6.474], [4.79, 2.267, 10.19], [9.48, 3.697, 8.205], [8.848, 3.365, 5.095], [7.217, 2.082, 11.472], [4.233, 8.568, 6.764], [8.124, 8.413, 10.406], [9.232, 3.353, 9.81], [7.244, 10.468, 6.094], [8.555, 5.945, 5.324], [9.135, 7.288, 6.044], [5.015, 1.411, 14.978], [5.53, 2.39, 8.755], [8.223, 7.359, 7.403], [0.26, 7.228, 6.222], [1.817, 6.752, 6.257], [8.934, 8.699, 5.242], [1.01, 0.369, 10.94], [1.317, 1.836, 23.105], [4.917, 5.427, 19.146], [3.912, 3.586, 22.02], [7.965, 0.482, 18.211], [9.16, 7.086, 21.996], [1.528, 7.566, 19.31], [2.795, 5.335, 21.724], [4.382, 6.009, 13.378], [8.04, 5.337, 21.712], [6.284, 8.53, 19.629], [5.282, 3.59, 23.493], [7.724, 10.58, 23.53], [6.576, 1.834, 23.116], [6.648, 10.671, 19.775], [3.912, 7.088, 22.017], [8.17, 4.914, 18.841], [9.158, 10.586, 21.996], [2.469, 3.584, 23.541], [6.546, 7.744, 15.835], [1.489, 3.434, 19.927], [1.274, 10.294, 19.176], [6.577, 5.336, 23.113], [10.527, 3.586, 23.472], [1.321, 5.333, 23.106], [7.984, 10.294, 16.209], [3.933, 2.528, 17.89], [9.365, 10.645, 19.837], [5.322, 1.842, 21.534], [5.322, 8.836, 21.533], [7.726, 7.086, 23.527], [2.467, 7.086, 23.533], [9.207, 3.559, 19.894], [8.041, 8.835, 21.709], [10.569, 1.839, 21.515], [5.078, 9.039, 18.237], [8.087, 4.293, 16.921], [10.57, 8.84, 21.517], [1.464, 2.636, 17.738], [3.905, 10.734, 19.878], [6.578, 8.833, 23.111], [2.692, 5.226, 14.096], [7.725, 3.587, 23.529], [1.321, 8.837, 23.104], [9.496, 6.921, 19.912], [3.91, 10.589, 22.016], [5.281, 10.589, 23.488], [4.21, 7.294, 19.87], [2.466, 10.586, 23.537], [5.701, 7.369, 14.062], [1.475, 5.511, 15.588], [5.23, 1.757, 19.394], [1.717, 4.021, 12.815], [10.528, 7.087, 23.471], [5.281, 7.088, 23.493], [6.393, 3.806, 19.025], [10.262, 8.747, 19.325], [6.765, 6.513, 19.247], [3.02, 9.052, 18.979], [9.715, 8.467, 14.842], [0.907, 5.566, 19.571], [9.158, 3.587, 21.997], [0.323, 1.736, 19.336], [2.794, 1.838, 21.722], [10.569, 5.334, 21.519], [2.803, 9.149, 17.03], [2.796, 8.84, 21.723], [5.32, 5.341, 21.534], [9.496, 1.753, 17.784], [10.525, 10.592, 23.47], [8.04, 1.835, 21.718], [3.963, 8.5, 14.493], [8.41, 8.41, 16.344], [10.204, 8.245, 17.379], [7.168, 6.159, 13.398], [8.015, 8.882, 18.432], [2.903, 8.814, 12.485], [0.758, 9.915, 12.218], [0.73, 5.9, 11.314], [1.298, 7.816, 15.852], [9.208, 10.504, 13.762], [2.683, 5.074, 18.523], [5.818, 3.484, 16.54], [10.242, 5.216, 18.067], [5.01, 5.426, 17.232], [10.338, 3.616, 16.371], [2.683, 1.608, 13.53], [9.45, 5.067, 12.405], [6.595, 9.409, 13.81], [6.268, 1.399, 17.616], [5.059, 9.866, 16.115], [4.696, 5.916, 10.59]]}, "notes_on_the_results": {"known_limit": "Where our DFT code holds a lanthanide's 4f shell in the core, it uses pslibrary's PAW files with an added f projector. That projector was set by agreement with VASP, so a repeat in VASP isn't wholly independent. "}, "run_times": ["melt and quench of 2 cells with the learned potential PET-MAD, 64 runs (163 atoms): 2,326 to 5,967 s each on 4 vCPUs (AMD EPYC, Intel Xeon).", "r²SCAN relaxation in our DFT code, 128 runs (163 atoms): 181 to 1,067 s each on 16 vCPUs (AMD EPYC, Intel Xeon).", "HSE06 single point in our DFT code, 4 runs (163 atoms): 485 to 1,467 s each on 16 vCPUs (AMD EPYC, Intel Xeon)."]}